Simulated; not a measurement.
{"formula": "UMoO6", "space_group": "P2_1/c", "property": "Bader charges", "method": {"name": "r²SCAN, with Bader's analysis of the density", "program": "our DFT code", "known_error": "In our tests on over 100 crystals, our DFT code's and VASP's mean charges of an element differed by 0.01 e in the median, and by about 0.3 e at most, in perchlorates, where our DFT code's match a calculation with all the electrons."}, "notes": ["Sites are numbered by element in the order of the structure's list, and are given only where an element's atoms differ by 0.05 e or more.", "A Bader charge is not an oxidation state: in a salt it's usually smaller, and in an alloy it also counts how the atoms share the space.", "Our own script averages the atoms' charges, and gives any maximum of the density on a bond between two like atoms of a non-metal or metalloid to those atoms.", "The values leave out spin–orbit coupling.", "The remaining notes are on the crystal's structure and ground state.", "Where empty 5f levels set the gap, that in r²SCAN can be far narrower than a hybrid functional's, and we haven't tested it against measurement.", "With spin–orbit coupling a gap in r²SCAN is usually too narrow, so it needn't be nearer the real one than the gap without."], "structure": {"cell": {"a": 7.235, "b": 5.591, "c": 13.608, "beta": 104.83}, "sites": [["U", "4e", 0.1661, 0.179, 0.3515], ["Mo", "4e", 0.2896, 0.5882, 0.6046], ["O", "4e", 0.073, 0.0536, 0.7789], ["O", "4e", 0.1308, 0.6732, 0.1071], ["O", "4e", 0.2017, 0.1036, -0.0004], ["O", "4e", 0.2441, 0.5926, 0.9162], ["O", "4e", 0.3001, 0.075, 0.2163], ["O", "4e", 0.4772, 0.1874, 0.8923]], "relaxed_in": "r²SCAN", "starting_structure": "a calculated one from the Materials Project"}, "values": {"mean_charges_e": {"U": 3.13, "Mo": 2.77, "O": -0.98}, "charges_of_unlike_sites_e": {"O1": -0.98, "O2": -1.0, "O3": -1.02, "O4": -0.88, "O5": -1.01, "O6": -1.02}, "mean_basin_volumes_Å3": {"U": 14.5, "Mo": 11.1, "O": 17.0}}, "ground_state": {"method": "r²SCAN", "program": "our DFT code", "energy_above_hull_meV_per_atom": 0, "magnetic_order": "none"}, "notes_on_the_results": {"notes": ["The basins leave out 4% of the cell, where the density is under 0.001 electrons per bohr³."]}, "run_times": {"this_property": ["Our DFT code, r²SCAN single point with Bader charges (32 atoms, 80 k-points): 39 s on 16 vCPUs (AMD EPYC)."]}}